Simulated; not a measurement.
{"formula": "Ca3AgGa3Ge2", "space_group": "P-62m", "property": "optical response and colour of a metal", "method": {"name": "r²SCAN", "program": "dft", "known_error": "In our tests on 21 metals, its reflectance near 633 nm missed the measured one by 4 percentage points in the median, but by 19 to 28 in copper, TiN and AuAl₂, and in an earlier test by 38 in VN."}, "notes": ["The spectrum is that of independent particles, without local fields or spin–orbit coupling. The free electrons' damping isn't calculated, but taken as 0.1 eV. The transitions between bands are smeared by 0.1 eV, and their lifetimes, which would smooth peaks and dips, are left out.", "A reflectance is a flat surface's at normal incidence, and the colour is that of its mirror reflection in daylight. They and ε are means over polarisations. The film is free-standing and has that mean ε, and the sunlight is AM1.5G. The sphere is far smaller than the wavelength, and a value for a range is a mean over photon energy. The dip is the lowest clear local minimum from 390 to 750 nm, and its place is only rough.", "The lowest plasmon is taken as the first energy at which ε₁ rises through zero with an ε₂ under 2, or under 5 if that zero is sharp. The strongest peak of energy loss can lie far higher. Over 8 eV ε₁ often grazes zero, so the plasmon can be many eV wide, and another zero could have counted. Its energy hasn't been tested against measurement."], "structure": {"cell": {"a": 7.036, "c": 4.406}, "sites": [["Ca", "3f", 0.4253, 0, 0], ["Ag", "1a", 0, 0, 0], ["Ga", "3g", 0.7578, 0, 0.5], ["Ge", "2d", "1/3", "2/3", 0.5]], "relaxed_in": "r²SCAN", "starting_structure": "a calculated one from the Alexandria database"}, "values": {"unscreened_plasma_energy_of_free_electrons_eV": 3.38, "least_unscreened_plasma_energy_over_polarisations_eV": 3.2, "polarisation_of_plasmon_and_onset": "along c", "lowest_plasmon_eV": 13.33, "interband_onset_eV": null, "reflectance_percent": {"450 nm": 56, "550 nm": 64, "633 nm": 58, "650 nm": 56}, "permittivity_at_633_nm": {"ε1": 6.3, "ε2": 35}, "dip_in_reflectance": {"wavelength_nm": 400, "reflectance_percent": 51}, "interband_ε2": {"0.5 eV": 6.9, "0.75 eV": 12, "1 eV": 23, "1.25 eV": 45, "1.5 eV": 31, "2 eV": 35, "3 eV": 13, "5 eV": 5.6}, "colour_CIELAB": {"L*": 83, "a*": -5, "b*": 5, "C*": 7}, "sunlight_absorbed_by_an_opaque_piece_percent": 42, "daylight_through_a_10_nm_film_percent": 14, "width_of_hyperbolic_range_eV": 0.02, "absorption_of_a_small_sphere_in_water_um2_per_um3": {"400 to 700 nm": 14, "700 to 1350 nm": 3.8}, "mean_interband_ε2_from_800_to_2500_nm": 25}, "ground_state": {"method": "r²SCAN", "program": "dft", "energy_above_hull_meV_per_atom": 29, "magnetic_order": "none"}, "notes_on_the_results": {"notes": ["The free electrons' plasma energy is 3.38 eV (3.2 across c and 3.7 along c). The plasmon is given for light polarised along c, where the crystal conducts best. That polarisation's ε₁ first rises through zero at 0.70 eV, but with an ε₂ of 8.8 that is too damped to count as a plasmon. The lowest zero that is sharp, or has little loss, is the plasmon at 13.33 eV.", "Up to 8 eV, the mean ε₂ of the transitions between bands has local peaks of 45 at 1.2 eV and 35 at 2.0 eV. For light polarised along c, the ε₂ of the transitions between bands is already over 1 at 0.3 eV, the lowest energy that is looked at, so no onset is given. A clear window, in which it stays under 1 just above the plasmon, is looked for only where the plasmon lies under 5 eV.", "At 633 nm, by axis, ε is 4.7 + 45i across c and 9.5 + 16i along c. Depending on the polarisation, it reflects 64% across c and 44% along c, a contrast of 20 points.", "Between 0.5 and 5 eV, a small sphere of it in water absorbs with its most prominent peak at 1.69 eV, where its cross-section for each volume is 7.2 μm² per μm³ and ε is −0.43 + 14i for the polarisation that absorbs most. By 5 eV that cross-section has risen further, to 104. The sphere's plasmon needs ε₁ near −3.5 and a small ε₂.", "From 2.91 eV to 4.45 eV, ε₁ is negative for one polarisation and positive for another, and that is the widest of several such stretches. But to count as hyperbolic it has to be larger in size than ε₂ in both, and no such range is 0.05 eV wide. Within that stretch it comes nearest at 3.72 eV, where ε is −9.7 + 9.2i across c and 5.6 + 8.0i along c."]}, "run_times": {"this_property": ["r²SCAN single point with independent-particle optics (9 atoms, 360 k-points, 129 bands, k·p interpolation between the k-points): 95 s on 4 vCPUs (AMD EPYC)."]}}